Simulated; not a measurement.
{"material": "amorphous Hf₇₅Sr₂₅ oxynitride with 27% N", "family": "amorphous high-κ oxides", "design": {"base": "Hf", "second": "Sr", "second_percent": 25, "third": null, "third_percent": 0, "fourth": null, "fourth_percent": 0, "nitrogen": 27}, "nominal_atomic_percent": {"Hf": 29.51, "N": 16.38, "O": 44.28, "Sr": 9.84}, "method": "One cell of this glass, which learned potentials quenched from the melt and DFT then relaxed. One cell's values scatter about the glass's. Springs kept the hot anions from pairing. So fast a quench leaves more disorder than a real glass has, and the composition may really crystallise or unmix. VASP then calculated the cells in r²SCAN+rVV10 at one k-point, without spin. A cell counts as relaxed if no force is over 0.15 eV/Å. A learned potential proposes how the ions follow a strain or a field, and directions in which it slides are pinned. That can leave one cell's modulus a fifth too high. The moduli are Voigt's averages, an upper bound. Neighbours are counted within 1.32 times the cation's usual distance to its three nearest anions, and their means are over the cations. The mean bond length averages each kind of bond's median. The formation energy is from the elements' crystals and molecules, whose runs had their own cutoff and k-meshes, with no correction. The electrons' responses are plain r²SCAN's. The spectrum is of independent electrons on a finer mesh, with the empty bands raised by HSE06's shift. Tauc's line is fitted where α is 30,000 to 200,000 per cm, and no gap is given where it ends well below the cells' lowest transitions. The index is at 633 nm, from ε∞ in a finite field, with that spectrum's dispersion.", "check_against_measurements": {"summary": "Against measurements on dense films and bulk glasses of oxides and oxynitrides, this method's mean error, and its root-mean-square error in a change, were: density 1% low and 5% (45 cases); Young's modulus 18% low and 21% (29 cases); index 1% high and 3% (34 cases); dielectric constant κ 3% low and 37% (76 cases); Tauc gap 13% low and 23% (31 cases, and 1 with no value). Over amorphous materials of all sorts, they were 1% high and 2% for 50 bond lengths, and 1% high and 13% for 53 coordination numbers. No formation energy or thermal conductivity was compared.", "properties": {"density": {"bar": "met", "least_change_taken_as_resolved": "12%"}, "Young's modulus": {"bar": "missed, with an error in a change of 21% (23% among films), against a bar of 11% and 64% for predicting no change", "least_change_taken_as_resolved": "26%"}, "refractive index": {"bar": "missed, with an error in a change of 4.1% among films, against a bar of 3.5% and 19% for predicting no change", "least_change_taken_as_resolved": "7%"}, "dielectric constant κ": {"bar": "missed, with an error in a change of 37% (45% among films), against a bar of 15% and 90% for predicting no change", "least_change_taken_as_resolved": "57%"}, "Tauc gap": {"bar": "missed, with an error in a change of 23%, against a bar of 9% and 39% for predicting no change", "least_change_taken_as_resolved": "26%"}, "mean bond length": {"bar": "missed, with an error in a change of 2.7% among films, against a bar of 2% and 22% for predicting no change", "least_change_taken_as_resolved": "4%"}, "mean coordination number": {"bar": "missed, with an error in a change of 13% (15% among films), against a bar of 10% and 69% for predicting no change", "least_change_taken_as_resolved": "17%"}}}, "atoms_in_the_cell": {"Hf": 29, "N": 16, "O": 43, "Sr": 9}, "density_g_per_cm3": 8.229, "youngs_modulus_gpa": 104.673, "mean_coordination": 5.816, "mean_bond_length_angstrom": 2.234, "formation_energy_ev_per_atom": -3.047, "bulk_modulus_gpa": 107.648, "shear_modulus_gpa": 39.117, "failures": [], "structure_from_the_learned_potential": {"cubic_cell_side_angstrom": 11.168, "positions_angstrom": {"Hf": [[4.925, 7.164, 10.457], [2.16, 5.599, 10.898], [4.331, 0.222, 3.898], [9.677, 9.68, 1.641], [6.062, 5.645, 4.5], [5.882, 9.683, 2.057], [7.706, 3.734, 6.853], [2.82, 5.443, 6.266], [7.41, 6.491, 8.635], [2.044, 1.896, 9.754], [7.723, 4.25, 11.111], [9.245, 6.466, 4.647], [9.955, 6.863, 0.113], [7.72, 0.989, 1.516], [10.738, 0.555, 4.096], [10.908, 3.769, 6.071], [9.282, 9.175, 6.904], [2.336, 8.828, 8.438], [10.861, 3.898, 9.236], [4.963, 2.691, 5.924], [3.996, 0.248, 7.464], [7.134, 0.59, 7.22], [2.055, 2.133, 4.687], [7.356, 11.14, 4.373], [3.854, 6.597, 2.421], [0.145, 6.806, 7.882], [8.118, 2.905, 3.909], [7.147, 6.734, 1.782], [5.18, 3.637, 9.093]], "N": [[0.704, 4.865, 7.498], [5.347, 0.559, 5.804], [6.927, 6.227, 10.678], [5.467, 7.905, 1.286], [9.473, 4.334, 4.691], [4.139, 6.184, 4.893], [7.47, 7.03, 3.857], [9.018, 1.066, 3.24], [6.486, 3.693, 4.957], [6.209, 2.479, 7.605], [1.483, 3.765, 10.297], [6.194, 1.013, 3.035], [8.061, 1.645, 5.643], [10.052, 7.342, 6.297], [5.716, 5.395, 2.507], [9.269, 0.072, 0.511]], "O": [[5.535, 9.714, 4.068], [10.391, 10.313, 5.529], [1.655, 4.221, 5.035], [9.986, 6.045, 9.367], [6.436, 10.89, 0.498], [2.322, 0.157, 4.4], [5.658, 7.342, 8.488], [7.87, 9.945, 2.733], [3.215, 7.156, 0.523], [0.389, 5.887, 0.659], [3.033, 1.861, 6.546], [8.446, 8.189, 8.479], [2.534, 7.863, 3.1], [7.264, 4.39, 8.867], [0.084, 10.281, 2.809], [2.313, 11.016, 8.718], [0.278, 9.013, 7.993], [3.453, 9.572, 6.894], [9.466, 3.468, 10.612], [10.641, 7.015, 3.456], [0.248, 1.84, 5.752], [5.694, 10.909, 8.472], [2.058, 7.241, 6.881], [7.539, 9.846, 6.059], [9.584, 3.412, 7.553], [8.833, 10.952, 8.058], [2.844, 4.947, 1.751], [4.058, 10.588, 2.002], [8.823, 5.539, 1.254], [7.329, 5.761, 6.603], [4.001, 1.969, 9.198], [8.464, 8.181, 0.844], [3.787, 8.856, 9.827], [4.168, 4.27, 7.199], [4.14, 5.298, 9.987], [10.929, 8.6, 0.429], [3.935, 2.357, 4.019], [6.0, 3.133, 10.874], [2.055, 0.936, 0.228], [7.793, 3.031, 1.738], [0.676, 2.149, 3.177], [0.13, 1.914, 9.141], [1.592, 7.061, 9.45]], "Sr": [[5.453, 8.437, 6.172], [1.006, 8.562, 4.757], [4.32, 11.097, 10.68], [4.778, 3.248, 1.879], [1.981, 9.287, 1.268], [0.065, 0.273, 7.6], [7.887, 9.907, 10.028], [10.966, 1.838, 0.833], [0.573, 4.963, 2.807]]}}, "structure_relaxed_by_dft": {"cubic_cell_side_angstrom": 11.154, "positions_angstrom": {"Hf": [[4.932, 7.169, 10.434], [2.16, 5.615, 10.869], [4.353, 0.227, 3.896], [9.68, 9.638, 1.616], [6.016, 5.633, 4.511], [5.891, 9.632, 2.078], [7.727, 3.736, 6.838], [2.77, 5.438, 6.285], [7.446, 6.48, 8.64], [2.063, 1.894, 9.719], [7.723, 4.218, 11.095], [9.2, 6.457, 4.661], [9.936, 6.838, 0.088], [7.728, 0.953, 1.509], [10.745, 0.558, 4.066], [10.889, 3.762, 6.031], [9.292, 9.171, 6.921], [2.296, 8.846, 8.428], [10.853, 3.889, 9.216], [4.94, 2.704, 5.94], [3.979, 0.253, 7.467], [7.11, 0.594, 7.229], [2.053, 2.128, 4.672], [7.396, 11.107, 4.388], [3.845, 6.582, 2.409], [0.121, 6.814, 7.873], [8.059, 2.886, 3.889], [7.152, 6.693, 1.799], [5.18, 3.642, 9.08]], "N": [[0.699, 4.891, 7.445], [5.33, 0.55, 5.83], [6.923, 6.21, 10.662], [5.459, 7.857, 1.307], [9.406, 4.327, 4.713], [4.086, 6.177, 4.884], [7.424, 7.047, 3.862], [9.015, 1.058, 3.231], [6.472, 3.695, 4.986], [6.217, 2.497, 7.585], [1.538, 3.793, 10.17], [6.211, 1.036, 3.072], [8.065, 1.631, 5.639], [10.035, 7.343, 6.282], [5.702, 5.351, 2.515], [9.259, 0.037, 0.472]], "O": [[5.56, 9.712, 4.086], [10.348, 10.315, 5.502], [1.65, 4.21, 5.019], [9.95, 5.994, 9.335], [6.418, 10.851, 0.524], [2.317, 0.157, 4.374], [5.725, 7.423, 8.507], [7.887, 9.95, 2.705], [3.217, 7.163, 0.506], [0.367, 5.818, 0.617], [3.002, 1.866, 6.549], [8.543, 8.155, 8.532], [2.507, 7.843, 3.07], [7.281, 4.378, 8.866], [0.095, 10.256, 2.78], [2.276, 11.017, 8.712], [0.239, 9.039, 7.947], [3.439, 9.564, 6.896], [9.482, 3.464, 10.618], [10.597, 7.003, 3.449], [0.251, 1.832, 5.724], [5.683, 10.906, 8.494], [2.042, 7.254, 6.893], [7.527, 9.83, 6.088], [9.607, 3.363, 7.538], [8.808, 10.939, 8.073], [2.828, 4.94, 1.716], [4.077, 10.558, 2.014], [8.809, 5.516, 1.249], [7.347, 5.775, 6.595], [4.021, 1.961, 9.159], [8.454, 8.147, 0.85], [3.759, 8.868, 9.817], [4.148, 4.274, 7.206], [4.15, 5.318, 9.948], [10.93, 8.556, 0.415], [3.947, 2.356, 4.034], [5.983, 3.112, 10.864], [2.115, 0.997, 0.255], [7.816, 2.999, 1.728], [0.671, 2.175, 3.155], [0.115, 1.894, 9.211], [1.544, 7.086, 9.45]], "Sr": [[5.445, 8.439, 6.184], [1.009, 8.563, 4.75], [4.331, 11.099, 10.681], [4.73, 3.221, 1.856], [1.993, 9.287, 1.246], [0.005, 0.328, 7.597], [7.818, 9.873, 9.998], [10.955, 1.817, 0.807], [0.565, 4.956, 2.787]]}}, "run_times": ["melt and quench on the learned potential PET-MAD-S 1.6 (with VASP's single points, to correct its pressure), 6 runs (97 to 99 atoms): 7,603 to 8,897 s each on 4 vCPUs (AMD EPYC).", "r²SCAN+rVV10 relaxation in VASP, 6 runs (97 to 99 atoms): 556 to 1,412 s each on 16 vCPUs (AMD EPYC).", "r²SCAN response to a field in VASP, 4 runs (97 to 99 atoms): 2,106 to 3,141 s each on 16 vCPUs (AMD EPYC).", "r²SCAN+rVV10 force constants in VASP, 4 runs (97 to 99 atoms): 1,042 to 2,688 s each on 16 vCPUs (AMD EPYC).", "r²SCAN+rVV10 elastic constants in VASP, 6 runs (97 to 99 atoms): 841 to 2,554 s each on 16 vCPUs (AMD EPYC, Intel Xeon).", "HSE06 levels in VASP, 4 runs (97 to 99 atoms): 260 to 483 s each on 16 vCPUs (AMD EPYC, Intel Xeon).", "r²SCAN optical spectrum in VASP, 4 runs (97 to 99 atoms): 613 to 1,167 s each on 16 vCPUs (AMD EPYC)."]}